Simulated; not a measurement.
{"formula": "Mg4ZrN4", "space_group": "P-1", "property": "point defect", "of": {"defect": "Co on Zr's site"}, "method": {"name": "HSE06 supercell at one k-point, with the atoms held where r²SCAN left them after a search in PBEsol, and corrected for its size", "program": "VASP 6.6.1, with our DFT code for the band gap and the permittivities, and pydefect 0.10.1 for the correction", "known_error": "Twelve levels of V to Ni in five semiconductors, none an oxide or halide, lay 0.2 eV too near the valence band on average and up to 0.75."}, "notes": ["Charges from +3 to −3 were calculated, in a supercell of 72 atoms whose images lie 10.4 Å apart. There, at one mean-value k-point, away from Γ, VASP relaxed 36 defect structures with PBEsol, and then, with r²SCAN, the best at each charge that the defect held. A relaxation stops, often at its first step in the second functional, once it is predicted to gain under 4 meV more in the first or 8 meV in the second, and that gain is counted. One that runs out of steps may have up to 50 meV left. The size correction (after Kumagai and Oba) uses a static permittivity of 12.3 to 16.7 by axis.", "Only the nearest neighbours are listed, so longer bonds may be left out.", "The remaining notes are on the crystal's structure and ground state.", "The gap in r²SCAN is typically 20 to 30% too narrow, by our tests."], "caution": "Some of these results are doubtful; see the notes after them.", "values": {"host_band_gap_eV": 2.41, "stable_charges": [1, 0, -1, -2], "transition_levels": [{"charges": "+1/0", "above_valence_band_eV": 0.61, "below_conduction_band_eV": 1.8}, {"charges": "0/-1", "above_valence_band_eV": 1.1, "below_conduction_band_eV": 1.31}, {"charges": "-1/-2", "above_valence_band_eV": 2.25, "below_conduction_band_eV": 0.16}]}, "structure": {"cell": {"a": 5.596, "b": 5.639, "c": 8.385, "alpha": 70.53, "beta": 81.18, "gamma": 67.37}, "sites": [["Mg", "2i", 0.2175, 0.3341, 0.2824], ["Mg", "2i", 0.2402, 0.5535, 0.9287], ["Mg", "2i", 0.2445, 0.9963, 0.0808], ["Mg", "2i", 0.2572, 0.7359, 0.5003], ["Zr", "2i", 0.2306, 0.1092, 0.7172], ["N", "2i", 0.0056, 0.0846, 0.3043], ["N", "2i", 0.0219, 0.3168, 0.8826], ["N", "2i", 0.3465, 0.3388, 0.4947], ["N", "2i", 0.4952, 0.8009, 0.8993]], "relaxed_in": "r²SCAN", "starting_structure": "a calculated one from the Materials Project"}, "ground_state": {"method": "r²SCAN", "program": "our DFT code", "energy_above_hull_meV_per_atom": 115, "magnetic_order": "none"}, "notes_on_the_results": {"notes": ["VASP then ran HSE06 on six of the defect's structures and on the perfect cell, with the atoms held. Those are the states that were stable in r²SCAN or might become so, with any other spin that lay lowest in PBEsol but that neither of the two could hold, and the hybrid hasn't tested any other charge. The valence-band top is the perfect cell's highest level, moved by r²SCAN's step from its k-point to the true top, and the gap of 2.4 eV is HSE06's by our DFT code.", "As the Fermi level rises through the gap, the defect's charge goes from +1 to 0, then −1, then −2. (+1/0) lies 0.61 eV above the valence-band top and 1.80 eV below the conduction-band bottom. (0/−1) lies 1.10 eV above the valence-band top and 1.31 eV below the conduction-band bottom. (−1/−2) lies 2.25 eV above the valence-band top and 0.16 eV below the conduction-band bottom.", "Counting from the valence-band top, the study from r²SCAN's energies, in the same gap, has (+3/+2) at 0.03 eV; (+2/+1) at 0.45 eV; (+1/0) at 1.11 eV; (0/−1) at 1.64 eV.", "At a charge of −1, with four unpaired electrons and 79% of the atoms' spin on one Co, it has 4 N at 1.88 to 2.15 Å, where Zr had 4 N at 2.05 to 2.12 Å. At a charge of −2, with three unpaired electrons and 91% of the atoms' spin on one Co, it has 4 N at 1.95 to 2.27 Å, where Zr had 4 N at 2.05 to 2.12 Å. At a charge of 0, with five unpaired electrons and 68% of the atoms' spin on one Co, it has 4 N at 1.88 to 2.02 Å, where Zr had 4 N at 2.05 to 2.12 Å. At a charge of +1, it has 4 N at 1.76 to 1.87 Å, where Zr had 4 N at 2.05 to 2.12 Å.", "In HSE06 some of the charge is in a band at a charge of +3, so that state is left out.", "Where Co has a partly filled d or f shell, its levels are less sure, since its structures and spins come from semilocal functionals, and a hybrid too can misplace such a shell. That near the conduction-band bottom, and at so high a charge, (−1/−2) may not lie in the gap at all, given the error of the correction for the cell's size.", "HSE06 often makes so wide a gap too narrow, by a few tenths of an eV or, in the widest, by over 2 eV, so levels may lie further from one edge or both than is given, and one just inside the true gap may be missed."]}, "run_times": {"this_property": ["Our DFT code, r²SCAN single point (18 atoms, 48 k-points): 8 s on 4 vCPUs (AMD EPYC 9R45).", "Our DFT code, HSE06 single point with band energies (18 atoms, 48 k-points, bands at 2 k-points): 1.9 min on 16 vCPUs (AMD EPYC).", "Our DFT code, r²SCAN single point with band energies (18 atoms, 90 k-points, bands at 4 k-points): 8 s on 16 vCPUs (AMD EPYC).", "Our DFT code, r²SCAN DFPT Γ-point phonons, permittivity and Born charges with their ground state (18 atoms, 75 k-points, further k-points of its own for the field's response): 71 s on 16 vCPUs (AMD EPYC).", "pydefect, finite-size charge corrections, 45 runs: 2 to 3 s each on 4 vCPUs, summing to 99 s.", "Its runs, timed or not, include those on the perfect crystal, and the semilocal search for the defect's structures."]}}